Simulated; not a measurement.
{"formula": "CsZnMnCl5", "space_group": "C2/c", "property": "refractive index and optical absorption", "method": {"name": "r²SCAN+U+rVV10 by independent particles, moved to HSE06's gap, without excitons, local fields, phonons or spin–orbit coupling", "program": "dft", "known_error": "We have no test on magnets, and in our tests on 54 other crystals with direct gaps over 1.2 eV, it missed the refractive index measured below the gap by 3% on average."}, "notes": ["In a magnet one shift for all transitions is crude, and those within an ion's own shell, which colour many such crystals, are missing.", "The onsets share the error of HSE06's gap. We have no test on such salts of divalent manganese, and in our tests on ten ionic halides without moments, to which it gave 4 to 6 eV, HSE06 was 1.1 to 2.6 eV narrower than the measured band gap.", "The remaining notes are on the crystal's structure and ground state.", "In our tests on five chlorides and bromides, the gap in r²SCAN with a U was up to 1.5 eV too narrow.", "r²SCAN+U+rVV10 can choose the wrong magnetic order, or give one to a crystal that really has none."], "structure": {"cell": {"a": 8.85, "b": 11.838, "c": 9.155, "beta": 111.82}, "sites": [["Cs", "4e", 0, 0.3498, 0.25], ["Zn", "4e", 0, 0.6933, 0.25], ["Mn", "4a", 0, 0, 0], ["Cl", "4e", 0, 0.0652, 0.25], ["Cl", "8f", 0.1032, 0.1981, 0.6048], ["Cl", "8f", 0.1951, 0.4132, 0.9338]], "relaxed_in": "r²SCAN+U+rVV10 (U = 1.7 eV on Mn)", "starting_structure": "a calculated one from the Alexandria database"}, "values": {"refractive_index_at_long_wavelengths": 1.72, "electronic_permittivity": 2.97, "refractive_index_at_589_nm": 1.75, "refractive_index_at_589_nm_by_polarisation": {"at 3° from a": 1.74, "along b": 1.75, "nearly perpendicular to the ab plane": 1.76}, "birefringence_at_long_wavelengths": 0.027, "birefringence_at_589_nm": 0.029, "abbe_number": 40, "onset_of_direct_absorption_at_1_per_μm_eV": 5.35, "onset_above_band_gap_eV": 0.42, "onset_of_direct_absorption_at_10_per_μm_eV": 5.65, "direct_absorption_at_589_nm_per_μm": 0, "efficiency_of_an_ideal_solar_cell_0.5_μm_thick_by_direct_absorption_percent": 0.0}, "ground_state": {"method": "r²SCAN+U+rVV10", "program": "dft", "energy_above_hull_meV_per_atom": 43, "magnetic_order": "antiferromagnetic"}, "notes_on_the_results": {"notes": ["Every transition is moved up by 0.84 eV, which makes the least direct gap 5.09 eV, as in HSE06. The band gap in HSE06 is 4.93 eV, and without phonons nothing is absorbed between the two.", "The transition across r²SCAN+U+rVV10's least direct gap is forbidden or nearly so: its Kane energy 2|p|²/m is under 0.01 eV. The first transition at that point whose mean Kane energy is 1 eV or more lies 0.62 eV higher.", "Some polarisation reaches 1 per μm at 5.31 eV, and at 5.41 eV all of them do, a spread of 0.10 eV. The first polarisation lies along b and the last at 12° from a, 90° apart.", "Up to 12 eV, the mean ε₂, smoothed by 0.1 eV, has peaks of 2.2 at 6.7 eV and 4.0 at 10.9 eV."]}, "run_times": {"this_property": ["HSE06 single point with band energies (32 atoms, 8 k-points, bands at 4 k-points, spin-polarised): 30 s on 32 vCPUs (AMD EPYC).", "r²SCAN+U+rVV10 single point with independent-particle optics (32 atoms, 48 k-points, 24-point k-mesh for the optics, 320 bands, k·p interpolation between the k-points, spin-polarised): 5.6 min on 16 vCPUs (Intel Xeon).", "r²SCAN+U+rVV10 single point with independent-particle optics (32 atoms, 48 k-points, 1 k-point for the optics, 97 empty bands, spin-polarised): 2.9 min on 16 vCPUs (Intel Xeon).", "Together these used 2.5 vCPU-hours."]}}